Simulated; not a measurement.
{"material": "amorphous HfO₂ on Ga₂AsSb", "family": "amorphous insulators on silicon, germanium and other cubic channels", "design": {"channel": "Ga2AsSb", "host": "Hf", "guest": null, "share": 0.3, "nitrogen": 0}, "what": "one periodic stack of amorphous HfO₂ and Ga₂AsSb(001), with two interfaces", "formula": "Ga48Hf46As20O104Sb20", "method": "A stack is periodic, with two abrupt interfaces on Ga₂AsSb(001), and has no native oxide, interlayer, hydrogen or fixed charge. Both of the channel's faces end in Ga. The insulator has just enough extra anions to take the electrons of the faces' cut bonds. The channel is an unstrained, ordered cell of eight atoms, and not a random alloy. The insulator was melted and quenched between the faces by the learned potential PET-MAD, with every mass set to 25 u, under restraints that keep the channel whole, its back bonds free of anions, the anions apart and the film unpolarised. Then r²SCAN relaxed it for up to about eight steps at one k-point, with the channel's inner planes held, and lined up the two sides by the potentials at their atoms. The insulator's edges are medians over 6 cells of the glass alone, which PET-MAD quenched and r²SCAN relaxed. They are from PBE0 with 1/ε∞ of exact exchange, in one snapshot of PET-MAD's zero-point and 300 K vibrations. The channel's edges are HSE06's at r²SCAN's lattice, with the valence edge raised as spin–orbit coupling raises r²SCAN's. The code is our DFT code, but for the channel's lattice and spin–orbit shift and the glass's ε∞, which are VASP's.", "check_against_measurements": {"summary": "This method failed its check, against internal photoemission from one group on 12 channels and photoemission from seven groups on silicon. Between channels, a change in the insulator's conduction edge over the channel's valence edge was 0.68 eV off (root mean square), where 0.5 was allowed and predicting no change gives 0.70. A change of insulator was 0.69 eV off for electrons, against 0.64, and 0.87 for holes, against 0.92. Without silica, both were about twice as far off as predicting no change. Against internal photoemission, the conduction edges of insulators other than silica lay 0.5 eV too low on silicon, on average, and 0.5 eV too high on germanium. Barriers for holes were 0.7 eV too high on average, and Al₂O₃'s and HfO₂'s on silicon 0.9 to 2.3 eV too high. Nine of the alloy channels weren't compared, SiGe among them. The channel's gap, which the barrier for electrons subtracts, is unchecked, as are the density, the permittivity and the bonds.", "properties": {}}, "caveats": ["The potential feels no long-range field, and it sets where the ions near the interface end up, and so the interface's dipole. Melting eight pairs again in r²SCAN moved their mean barriers by up to 0.7 eV, and the standard errors leave that out.", "A stack has a gap if r²SCAN gives it over 0.3 eV at its one k-point. The others are averaged in, and the mean is unsound if they are the majority.", "By our own rule, a cell is partly crystallised if its cations' strongest Bragg peak is over half a perfect crystal's. Glassy ones have 0.15 to 0.4 of it, and some lie between.", "The hybrid's gaps of these glasses can miss those of real films by about 2 eV either way. Silica's is 9.9 eV against a measured 8.9 (Afanas'ev and Stesmans, 2000)."], "this_stack": {"electron_barrier_ev": 2.19, "hole_barrier_ev": 3.637, "r2scan_gap_at_one_k_point_ev": 1.065}, "mean_of_all_stacks": {"electron_barrier_ev": 2.563, "hole_barrier_ev": 3.264, "percent_with_a_gap": 100.0}, "partly_crystallised": false, "strongest_bragg_peak_of_the_cations": 0.234, "mean_atom_of_the_channel_faces": {"bonds_to_insulator_anions": 2.125, "bonds_to_insulator_cations": 0.062, "bonds_along_the_face": 0.0, "share_with_under_four_bonds": 0.062}, "largest_force_left_ev_angstrom": 0.062, "quench_ps": 13.8, "structure_from_learned_potential": {"lattice_angstrom": [[11.814, 0.0, 0.0], [0.0, 11.814, 0.0], [0.0, 0.0, 31.936]], "sites_fractional": [["Ga", 0.0236, 0.9958, 0.4579], ["Ga", 0.2208, 0.2395, 0.4641], ["Ga", 0.9728, 0.4704, 0.4619], ["Ga", 0.2717, 0.7778, 0.4658], ["Ga", 0.4682, 0.998, 0.4587], ["Ga", 0.7616, 0.2891, 0.4651], ["Ga", 0.5586, 0.5446, 0.4516], ["Ga", 0.6605, 0.781, 0.4899], ["As", 0.115, 0.3698, 0.4173], ["Sb", 0.3677, 0.144, 0.4135], ["As", 0.1339, 0.8673, 0.4145], ["Sb", 0.3746, 0.6259, 0.4186], ["As", 0.6436, 0.3876, 0.4124], ["Sb", 0.8691, 0.1253, 0.4217], ["As", 0.6142, 0.8798, 0.4211], ["Sb", 0.8653, 0.6433, 0.4261], ["Ga", 0.0041, 0.2431, 0.3709], ["Ga", 0.2417, 0.0033, 0.3696], ["Ga", 0.0054, 0.7388, 0.3727], ["Ga", 0.2372, 0.4971, 0.3717], ["Ga", 0.5167, 0.2577, 0.3699], ["Ga", 0.7391, 0.9999, 0.3731], ["Ga", 0.509, 0.7503, 0.3713], ["Ga", 0.7598, 0.5193, 0.3699], ["As", 0.125, 0.125, 0.3237], ["Sb", 0.375, 0.375, 0.3237], ["As", 0.125, 0.625, 0.3237], ["Sb", 0.375, 0.875, 0.3237], ["As", 0.625, 0.125, 0.3237], ["Sb", 0.875, 0.375, 0.3237], ["As", 0.625, 0.625, 0.3237], ["Sb", 0.875, 0.875, 0.3237], ["Ga", 0.0087, 0.0, 0.2774], ["Ga", 0.2413, 0.25, 0.2774], ["Ga", 0.0087, 0.5, 0.2774], ["Ga", 0.2413, 0.75, 0.2774], ["Ga", 0.5087, 0.0, 0.2774], ["Ga", 0.7413, 0.25, 0.2774], ["Ga", 0.5087, 0.5, 0.2774], ["Ga", 0.7413, 0.75, 0.2774], ["As", 0.125, 0.375, 0.2312], ["Sb", 0.375, 0.125, 0.2312], ["As", 0.125, 0.875, 0.2312], ["Sb", 0.375, 0.625, 0.2312], ["As", 0.625, 0.375, 0.2312], ["Sb", 0.875, 0.125, 0.2312], ["As", 0.625, 0.875, 0.2312], ["Sb", 0.875, 0.625, 0.2312], ["Ga", 0.0087, 0.25, 0.185], ["Ga", 0.2413, 0.0, 0.185], ["Ga", 0.0087, 0.75, 0.185], ["Ga", 0.2413, 0.5, 0.185], ["Ga", 0.5087, 0.25, 0.185], ["Ga", 0.7413, 0.0, 0.185], ["Ga", 0.5087, 0.75, 0.185], ["Ga", 0.7413, 0.5, 0.185], ["As", 0.125, 0.125, 0.1387], ["Sb", 0.375, 0.375, 0.1387], ["As", 0.125, 0.625, 0.1387], ["Sb", 0.375, 0.875, 0.1387], ["As", 0.625, 0.125, 0.1387], ["Sb", 0.875, 0.375, 0.1387], ["As", 0.625, 0.625, 0.1387], ["Sb", 0.875, 0.875, 0.1387], ["Ga", 0.0058, 0.0033, 0.0927], ["Ga", 0.2395, 0.2529, 0.0917], ["Ga", 0.0014, 0.4979, 0.0878], ["Ga", 0.2359, 0.7527, 0.0938], ["Ga", 0.5041, 0.0061, 0.0931], ["Ga", 0.7346, 0.256, 0.0923], ["Ga", 0.5226, 0.4848, 0.0926], ["Ga", 0.7398, 0.7489, 0.0902], ["As", 0.1211, 0.3702, 0.0424], ["Sb", 0.3725, 0.129, 0.0453], ["As", 0.1189, 0.8779, 0.0477], ["Sb", 0.3777, 0.6174, 0.0556], ["As", 0.6411, 0.3795, 0.0418], ["Sb", 0.8749, 0.1335, 0.0475], ["As", 0.6189, 0.8792, 0.048], ["Sb", 0.8579, 0.6241, 0.0342], ["Ga", 0.0214, 0.2227, 0.995], ["Ga", 0.2353, 0.9991, 0.0019], ["Ga", 0.0291, 0.7378, 0.0005], ["Ga", 0.2336, 0.5172, 0.0077], ["Ga", 0.5371, 0.2271, 0.0038], ["Ga", 0.7364, 0.0079, 0.0057], ["Ga", 0.4593, 0.7833, 0.0137], ["Ga", 0.7464, 0.5999, 0.9605], ["O", 0.9659, 0.6824, 0.5185], ["Hf", 0.8709, 0.1669, 0.8818], ["O", 0.6177, 0.3859, 0.7672], ["Hf", 0.5999, 0.3013, 0.7112], ["O", 0.9949, 0.2268, 0.9326], ["Hf", 0.5859, 0.1809, 0.5491], ["O", 0.8569, 0.0746, 0.6505], ["O", 0.0869, 0.0437, 0.7743], ["O", 0.7101, 0.68, 0.8227], ["O", 0.8836, 0.7416, 0.6101], ["O", 0.77, 0.525, 0.6628], ["O", 0.8987, 0.9113, 0.7137], ["O", 0.6902, 0.8859, 0.6282], ["Hf", 0.9024, 0.5827, 0.6265], ["O", 0.6313, 0.6298, 0.4886], ["Hf", 0.1415, 0.7184, 0.7722], ["O", 0.7806, 0.8388, 0.5229], ["Hf", 0.3383, 0.4547, 0.7975], ["O", 0.8055, 0.8595, 0.8683], ["Hf", 0.925, 0.5284, 0.7308], ["O", 0.4352, 0.0967, 0.8794], ["Hf", 0.9092, 0.1154, 0.5886], ["Hf", 0.2865, 0.8641, 0.7059], ["Hf", 0.364, 0.4211, 0.6785], ["Hf", 0.5322, 0.8209, 0.7441], ["O", 0.6036, 0.54, 0.9447], ["O", 0.966, 0.3063, 0.8557], ["Hf", 0.1631, 0.9035, 0.608], ["Hf", 0.6475, 0.6275, 0.6881], ["Hf", 0.1406, 0.1113, 0.9169], ["Hf", 0.137, 0.595, 0.9253], ["O", 0.9766, 0.004, 0.8945], ["O", 0.537, 0.0274, 0.5828], ["O", 0.0227, 0.5126, 0.5892], ["O", 0.3513, 0.8858, 0.9952], ["O", 0.0721, 0.0571, 0.5929], ["O", 0.6807, 0.8774, 0.7675], ["Hf", 0.3761, 0.1271, 0.7272], ["O", 0.7507, 0.2515, 0.8268], ["O", 0.7583, 0.7598, 0.6912], ["O", 0.7706, 0.2266, 0.7326], ["Hf", 0.6873, 0.9387, 0.5711], ["Hf", 0.9402, 0.3821, 0.5546], ["O", 0.2454, 0.236, 0.9074], ["O", 0.3682, 0.891, 0.4866], ["O", 0.5837, 0.2523, 0.8784], ["O", 0.993, 0.2156, 0.5435], ["O", 0.703, 0.2966, 0.659], ["O", 0.2186, 0.6835, 0.5064], ["O", 0.3394, 0.0782, 0.7921], ["Hf", 0.5848, 0.2531, 0.8115], ["O", 0.2389, 0.2394, 0.5217], ["O", 0.0217, 0.1706, 0.6998], ["O", 0.1264, 0.8488, 0.7301], ["O", 0.983, 0.5997, 0.6791], ["O", 0.5061, 0.7569, 0.6819], ["O", 0.3536, 0.5568, 0.6418], ["O", 0.5669, 0.6538, 0.7458], ["Hf", 0.106, 0.32, 0.717], ["O", 0.0173, 0.7459, 0.938], ["Hf", 0.9436, 0.4027, 0.9108], ["Hf", 0.8656, 0.2562, 0.7836], ["O", 0.7657, 0.5915, 0.7446], ["O", 0.096, 0.7798, 0.5762], ["O", 0.7568, 0.7329, 0.9289], ["O", 0.2845, 0.5107, 0.9517], ["O", 0.9428, 0.3714, 0.7026], ["O", 0.043, 0.9152, 0.653], ["O", 0.1509, 0.6448, 0.9877], ["O", 0.5229, 0.1909, 0.7529], ["O", 0.4486, 0.827, 0.798], ["Hf", 0.6634, 0.7504, 0.8746], ["Hf", 0.8623, 0.2337, 0.674], ["Hf", 0.1414, 0.1114, 0.5361], ["O", 0.8026, 0.4608, 0.5849], ["Hf", 0.891, 0.8588, 0.9222], ["O", 0.7342, 0.067, 0.8866], ["O", 0.5754, 0.8577, 0.5311], ["O", 0.5724, 0.3212, 0.5853], ["O", 0.1394, 0.0853, 0.8519], ["Hf", 0.3827, 0.88, 0.9311], ["O", 0.909, 0.275, 0.6141], ["O", 0.6464, 0.1185, 0.9792], ["O", 0.2595, 0.9924, 0.563], ["O", 0.3574, 0.868, 0.8674], ["O", 0.2865, 0.6546, 0.8936], ["O", 0.7897, 0.2935, 0.9123], ["O", 0.1239, 0.1098, 0.9823], ["Hf", 0.4364, 0.6957, 0.6288], ["Hf", 0.0244, 0.9645, 0.8248], ["O", 0.4855, 0.0756, 0.5095], ["O", 0.8861, 0.0937, 0.8219], ["O", 0.5951, 0.0763, 0.8144], ["O", 0.0145, 0.9585, 0.5154], ["O", 0.8664, 0.3791, 0.4945], ["O", 0.2389, 0.6, 0.811], ["O", 0.2073, 0.3486, 0.8211], ["Hf", 0.0516, 0.4226, 0.8167], ["O", 0.0547, 0.4676, 0.5136], ["Hf", 0.3697, 0.706, 0.8373], ["O", 0.3005, 0.7366, 0.7463], ["O", 0.4519, 0.7317, 0.9574], ["O", 0.7397, 0.1077, 0.5635], ["Hf", 0.8472, 0.8808, 0.6499], ["O", 0.0431, 0.263, 0.7801], ["O", 0.4606, 0.5678, 0.8115], ["O", 0.5548, 0.4513, 0.6828], ["O", 0.657, 0.4619, 0.8463], ["O", 0.0896, 0.4768, 0.7551], ["O", 0.5981, 0.8953, 0.8536], ["O", 0.1187, 0.8222, 0.8192], ["O", 0.0485, 0.4686, 0.9509], ["O", 0.9715, 0.6814, 0.7618], ["Hf", 0.8315, 0.7883, 0.7504], ["O", 0.4863, 0.2329, 0.9475], ["Hf", 0.5881, 0.1028, 0.9184], ["Hf", 0.1008, 0.6185, 0.5406], ["O", 0.2449, 0.2303, 0.7432], ["Hf", 0.6586, 0.4322, 0.6192], ["O", 0.2328, 0.0297, 0.7001], ["O", 0.4373, 0.256, 0.6859], ["O", 0.6551, 0.2495, 0.5018], ["O", 0.8689, 0.9443, 0.5872], ["O", 0.2768, 0.8206, 0.6468], ["Hf", 0.7369, 0.9724, 0.825], ["O", 0.3526, 0.4537, 0.738], ["O", 0.4023, 0.7894, 0.58], ["O", 0.2437, 0.9847, 0.9378], ["Hf", 0.448, 0.9853, 0.8312], ["O", 0.5854, 0.6025, 0.625], ["Hf", 0.6534, 0.4073, 0.9019], ["Hf", 0.4315, 0.5818, 0.9267], ["O", 0.0448, 0.5151, 0.8721], ["O", 0.4643, 0.4306, 0.9005], ["Hf", 0.4231, 0.9325, 0.5476], ["O", 0.8309, 0.9378, 0.9686], ["O", 0.2074, 0.3662, 0.6725], ["O", 0.8848, 0.8926, 0.7971], ["O", 0.8914, 0.4257, 0.7876], ["O", 0.5265, 0.9536, 0.9346], ["O", 0.1314, 0.1044, 0.4726], ["O", 0.4245, 0.3183, 0.826], ["Hf", 0.0543, 0.9999, 0.7087], ["Hf", 0.4033, 0.2726, 0.8916], ["O", 0.5029, 0.682, 0.8788], ["Hf", 0.9377, 0.8299, 0.5458], ["O", 0.8085, 0.5011, 0.9205], ["Hf", 0.1885, 0.1734, 0.8004], ["Hf", 0.6378, 0.5508, 0.792], ["O", 0.433, 0.9549, 0.7229]]}, "structure_after_r2scan": {"lattice_angstrom": [[11.814, 0.0, 0.0], [0.0, 11.814, 0.0], [0.0, 0.0, 31.936]], "sites_fractional": [["Ga", 0.026, 0.9965, 0.4565], ["Ga", 0.2225, 0.2398, 0.4628], ["Ga", 0.9745, 0.4691, 0.4611], ["Ga", 0.2748, 0.7769, 0.4641], ["Ga", 0.4695, 0.9972, 0.4573], ["Ga", 0.7633, 0.2893, 0.4641], ["Ga", 0.5573, 0.5415, 0.451], ["Ga", 0.6651, 0.7803, 0.4877], ["As", 0.1149, 0.3694, 0.4165], ["Sb", 0.3698, 0.1444, 0.4129], ["As", 0.1348, 0.8671, 0.4136], ["Sb", 0.3758, 0.6245, 0.4178], ["As", 0.6449, 0.3886, 0.4119], ["Sb", 0.8695, 0.1244, 0.4219], ["As", 0.6146, 0.8802, 0.4203], ["Sb", 0.8688, 0.6427, 0.4261], ["Ga", 0.0034, 0.2417, 0.3706], ["Ga", 0.2425, 0.0044, 0.3694], ["Ga", 0.0057, 0.7393, 0.3719], ["Ga", 0.2373, 0.4973, 0.3712], ["Ga", 0.5177, 0.2584, 0.3695], ["Ga", 0.739, 0.0003, 0.3726], ["Ga", 0.5096, 0.7499, 0.3708], ["Ga", 0.7606, 0.5209, 0.3695], ["As", 0.125, 0.125, 0.3237], ["Sb", 0.375, 0.375, 0.3237], ["As", 0.125, 0.625, 0.3237], ["Sb", 0.375, 0.875, 0.3237], ["As", 0.625, 0.125, 0.3237], ["Sb", 0.875, 0.375, 0.3237], ["As", 0.625, 0.625, 0.3237], ["Sb", 0.875, 0.875, 0.3237], ["Ga", 0.0087, 0.0, 0.2774], ["Ga", 0.2413, 0.25, 0.2774], ["Ga", 0.0087, 0.5, 0.2774], ["Ga", 0.2413, 0.75, 0.2774], ["Ga", 0.5087, 0.0, 0.2774], ["Ga", 0.7413, 0.25, 0.2774], ["Ga", 0.5087, 0.5, 0.2774], ["Ga", 0.7413, 0.75, 0.2774], ["As", 0.125, 0.375, 0.2312], ["Sb", 0.375, 0.125, 0.2312], ["As", 0.125, 0.875, 0.2312], ["Sb", 0.375, 0.625, 0.2312], ["As", 0.625, 0.375, 0.2312], ["Sb", 0.875, 0.125, 0.2312], ["As", 0.625, 0.875, 0.2312], ["Sb", 0.875, 0.625, 0.2312], ["Ga", 0.0087, 0.25, 0.185], ["Ga", 0.2413, 0.0, 0.185], ["Ga", 0.0087, 0.75, 0.185], ["Ga", 0.2413, 0.5, 0.185], ["Ga", 0.5087, 0.25, 0.185], ["Ga", 0.7413, 0.0, 0.185], ["Ga", 0.5087, 0.75, 0.185], ["Ga", 0.7413, 0.5, 0.185], ["As", 0.125, 0.125, 0.1387], ["Sb", 0.375, 0.375, 0.1387], ["As", 0.125, 0.625, 0.1387], ["Sb", 0.375, 0.875, 0.1387], ["As", 0.625, 0.125, 0.1387], ["Sb", 0.875, 0.375, 0.1387], ["As", 0.625, 0.625, 0.1387], ["Sb", 0.875, 0.875, 0.1387], ["Ga", 0.0073, 0.0023, 0.0927], ["Ga", 0.2399, 0.2528, 0.0915], ["Ga", 0.0015, 0.4972, 0.0876], ["Ga", 0.2371, 0.7511, 0.0938], ["Ga", 0.5038, 0.0066, 0.093], ["Ga", 0.7364, 0.2554, 0.0919], ["Ga", 0.5232, 0.4848, 0.0926], ["Ga", 0.7409, 0.7477, 0.0901], ["As", 0.12, 0.3683, 0.0415], ["Sb", 0.3743, 0.1309, 0.0443], ["As", 0.1212, 0.878, 0.0472], ["Sb", 0.3785, 0.6159, 0.0544], ["As", 0.6436, 0.3809, 0.0413], ["Sb", 0.8766, 0.1321, 0.047], ["As", 0.6194, 0.8789, 0.048], ["Sb", 0.8584, 0.6233, 0.0335], ["Ga", 0.0215, 0.2209, 0.9939], ["Ga", 0.2381, 0.9995, 0.0014], ["Ga", 0.0305, 0.7373, 0.0005], ["Ga", 0.2337, 0.515, 0.0071], ["Ga", 0.5406, 0.2283, 0.0034], ["Ga", 0.7385, 0.0058, 0.0057], ["Ga", 0.4606, 0.7824, 0.0134], ["Ga", 0.7483, 0.5975, 0.96], ["O", 0.9704, 0.6821, 0.5168], ["Hf", 0.871, 0.1669, 0.8807], ["O", 0.6223, 0.3851, 0.7657], ["Hf", 0.6038, 0.2995, 0.7103], ["O", 0.9965, 0.226, 0.9308], ["Hf", 0.5891, 0.1791, 0.548], ["O", 0.862, 0.0732, 0.6493], ["O", 0.0895, 0.0418, 0.7733], ["O", 0.7095, 0.6748, 0.8247], ["O", 0.8885, 0.7398, 0.6092], ["O", 0.7734, 0.525, 0.6622], ["O", 0.9036, 0.9115, 0.7129], ["O", 0.6954, 0.8864, 0.6268], ["Hf", 0.9059, 0.5806, 0.6254], ["O", 0.6325, 0.6297, 0.4862], ["Hf", 0.147, 0.7179, 0.7699], ["O", 0.7847, 0.837, 0.5216], ["Hf", 0.3422, 0.4545, 0.7971], ["O", 0.8058, 0.8581, 0.868], ["Hf", 0.9285, 0.5276, 0.7295], ["O", 0.4385, 0.0966, 0.8789], ["Hf", 0.9129, 0.1144, 0.587], ["Hf", 0.2911, 0.8646, 0.704], ["Hf", 0.3682, 0.419, 0.6779], ["Hf", 0.5333, 0.8181, 0.7439], ["O", 0.6046, 0.5397, 0.9438], ["O", 0.9662, 0.3068, 0.8541], ["Hf", 0.1673, 0.9026, 0.6067], ["Hf", 0.6507, 0.628, 0.6871], ["Hf", 0.1423, 0.1088, 0.9161], ["Hf", 0.1376, 0.5956, 0.9254], ["O", 0.9803, 0.0005, 0.8928], ["O", 0.5419, 0.025, 0.5813], ["O", 0.0256, 0.5119, 0.5879], ["O", 0.352, 0.8839, 0.9944], ["O", 0.0749, 0.0543, 0.5914], ["O", 0.683, 0.8734, 0.7669], ["Hf", 0.3806, 0.1254, 0.7271], ["O", 0.7546, 0.2483, 0.826], ["O", 0.7639, 0.7588, 0.69], ["O", 0.7766, 0.2241, 0.7317], ["Hf", 0.6918, 0.9375, 0.5693], ["Hf", 0.9435, 0.3813, 0.5534], ["O", 0.2473, 0.2335, 0.9064], ["O", 0.3704, 0.8903, 0.4852], ["O", 0.5858, 0.2505, 0.8779], ["O", 0.9971, 0.2151, 0.5426], ["O", 0.7079, 0.2963, 0.6584], ["O", 0.2202, 0.6825, 0.5046], ["O", 0.3435, 0.0777, 0.7913], ["Hf", 0.5885, 0.2538, 0.8113], ["O", 0.2414, 0.2379, 0.5207], ["O", 0.0262, 0.17, 0.6987], ["O", 0.1315, 0.8476, 0.728], ["O", 0.9876, 0.5972, 0.6777], ["O", 0.5115, 0.756, 0.6809], ["O", 0.358, 0.5563, 0.642], ["O", 0.5706, 0.6522, 0.745], ["Hf", 0.1098, 0.3195, 0.7163], ["O", 0.0194, 0.7449, 0.9372], ["Hf", 0.9451, 0.4026, 0.9099], ["Hf", 0.8696, 0.2541, 0.783], ["O", 0.7698, 0.5921, 0.7444], ["O", 0.0999, 0.7797, 0.5748], ["O", 0.7587, 0.7321, 0.9292], ["O", 0.2837, 0.5099, 0.9507], ["O", 0.9476, 0.3713, 0.7002], ["O", 0.0474, 0.9146, 0.6518], ["O", 0.1525, 0.6444, 0.9877], ["O", 0.527, 0.1906, 0.7524], ["O", 0.4514, 0.8263, 0.7978], ["Hf", 0.6643, 0.75, 0.8755], ["Hf", 0.8671, 0.232, 0.6728], ["Hf", 0.1453, 0.1091, 0.5347], ["O", 0.8059, 0.4594, 0.5843], ["Hf", 0.8923, 0.8572, 0.9217], ["O", 0.7358, 0.0665, 0.8857], ["O", 0.5799, 0.8581, 0.5285], ["O", 0.5776, 0.3201, 0.5845], ["O", 0.1434, 0.0841, 0.8507], ["Hf", 0.3848, 0.8784, 0.9308], ["O", 0.9123, 0.2739, 0.6131], ["O", 0.6482, 0.1178, 0.9794], ["O", 0.2636, 0.9897, 0.5619], ["O", 0.3599, 0.868, 0.8669], ["O", 0.2875, 0.6536, 0.8925], ["O", 0.7909, 0.293, 0.9114], ["O", 0.1244, 0.1089, 0.9812], ["Hf", 0.44, 0.6954, 0.6281], ["Hf", 0.028, 0.9634, 0.8243], ["O", 0.4888, 0.0749, 0.5082], ["O", 0.8898, 0.0921, 0.8209], ["O", 0.5977, 0.0755, 0.8136], ["O", 0.0176, 0.9585, 0.5141], ["O", 0.8679, 0.3789, 0.494], ["O", 0.2433, 0.6007, 0.8091], ["O", 0.2093, 0.3486, 0.8197], ["Hf", 0.0535, 0.4219, 0.8162], ["O", 0.0575, 0.467, 0.5123], ["Hf", 0.3722, 0.7064, 0.8372], ["O", 0.3079, 0.7381, 0.7445], ["O", 0.455, 0.7308, 0.9567], ["O", 0.7444, 0.1061, 0.5614], ["Hf", 0.8517, 0.8799, 0.6488], ["O", 0.0465, 0.2616, 0.7792], ["O", 0.4646, 0.5674, 0.8105], ["O", 0.5585, 0.449, 0.6819], ["O", 0.656, 0.4533, 0.8446], ["O", 0.0918, 0.4751, 0.754], ["O", 0.6001, 0.8938, 0.8526], ["O", 0.1232, 0.8218, 0.8166], ["O", 0.0473, 0.4691, 0.9505], ["O", 0.9766, 0.6817, 0.7594], ["Hf", 0.8362, 0.7886, 0.7494], ["O", 0.4894, 0.2332, 0.9469], ["Hf", 0.5912, 0.1024, 0.9188], ["Hf", 0.1043, 0.6177, 0.5394], ["O", 0.2476, 0.2273, 0.7421], ["Hf", 0.662, 0.4309, 0.6188], ["O", 0.2366, 0.0293, 0.6984], ["O", 0.441, 0.2541, 0.6853], ["O", 0.656, 0.2493, 0.5007], ["O", 0.8731, 0.943, 0.586], ["O", 0.2831, 0.8195, 0.645], ["Hf", 0.7388, 0.97, 0.8244], ["O", 0.3562, 0.4507, 0.7376], ["O", 0.4107, 0.7868, 0.5784], ["O", 0.2463, 0.9846, 0.9367], ["Hf", 0.4513, 0.9851, 0.8313], ["O", 0.5891, 0.6016, 0.6245], ["Hf", 0.6538, 0.4063, 0.9014], ["Hf", 0.4314, 0.5813, 0.9265], ["O", 0.0479, 0.5132, 0.8715], ["O", 0.4652, 0.4304, 0.8998], ["Hf", 0.4278, 0.9308, 0.5459], ["O", 0.8321, 0.939, 0.9672], ["O", 0.2117, 0.3641, 0.6718], ["O", 0.8881, 0.8898, 0.7969], ["O", 0.8939, 0.4238, 0.7858], ["O", 0.5288, 0.9524, 0.9336], ["O", 0.1353, 0.1035, 0.4711], ["O", 0.4272, 0.3171, 0.8254], ["Hf", 0.0589, 0.9993, 0.7076], ["Hf", 0.4055, 0.2714, 0.8914], ["O", 0.504, 0.6807, 0.8783], ["Hf", 0.9416, 0.8289, 0.5443], ["O", 0.8085, 0.5012, 0.9184], ["Hf", 0.1914, 0.1724, 0.7996], ["Hf", 0.641, 0.5495, 0.7916], ["O", 0.4372, 0.9544, 0.722]]}, "definitions": "The barrier for holes is the channel's valence edge less the insulator's, and that for electrons is the insulator's conduction edge less the channel's. By our own rule, the glass's valence edge passes over one filled level for every 20 anions, which in oxides usually puts it 0.2 to 0.7 eV under the highest, and with nitrogen can put it further. Its conduction edge passes over up to as many empty levels that are spread over fewer than ten atoms.", "run_times": ["r²SCAN and HSE06 on the channel's crystal in our DFT code (8 atoms): 91 s on 16 vCPUs (AMD EPYC).", "melt, quench and vibrations of the glass with PET-MAD, 6 runs (99 atoms): 858 to 1,550 s each on 4 vCPUs (AMD EPYC, Intel Xeon).", "r²SCAN relaxation of the glass in our DFT code, 6 runs (99 atoms): 121 to 575 s each on 16 vCPUs (AMD EPYC, Intel Xeon).", "levels of the glass in our DFT code, once with HSE06 and twice with dielectric-dependent PBE0, 6 runs (99 atoms): 457 to 883 s each on 16 vCPUs (AMD EPYC, Intel Xeon).", "melt and quench of the insulator on the channel with PET-MAD, 10 runs (238 atoms): 566 to 1,304 s each on 16 vCPUs (AMD EPYC, Intel Xeon).", "r²SCAN relaxation of the stack in our DFT code, 10 runs (238 atoms): 305 to 1,353 s each on 16 vCPUs (AMD EPYC, Intel Xeon)."]}